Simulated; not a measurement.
{"title": "Electromigration: the electrons' wind on Zr as it jumps into a vacancy of ZrAl", "method": "Plane-wave PAW DFT, at 570 eV with a Fermi–Dirac smearing of 0.1 eV and no spin–orbit coupling, in a cell of 96 sites at the cold lattice. r²SCAN relaxed this named jump's ends, from shaken starts, and its path, by a nudged elastic band of five images that also tried three routes to the side, and searched its start and top for lower electronic states. Other routes through the crystal weren't searched here. On a spline through that band, and with no further relaxation, 13 images (half of them by symmetry) gave self-consistent Hamiltonians on 4×4×4 k-points, which the program projected on s, p and d orbitals on 2×2×2. The highest energy is that of a parabola through the top three. The wind is from our own script, and not from that program. It sets each Hamiltonian into the infinite crystal, solves for the scattered waves at the Fermi level (broadened by 0.06 eV) to all orders, fills them as a current would with one relaxation time for all, and sums their work on the atom and its yielding neighbours. Between images it interpolates the Hamiltonians by a cubic, and takes more points of that wherever the force peaks. PBEsol, RPBE and LAK take the same path, scaled to each one's own volume of the crystal, and start from the same spin state. This is a jump in the bulk, whereas atoms in a thin line mostly move along its boundaries and faces. LAK's energies aren't given.", "our tests": "From cells of 64 sites to ones of 108 or 125, r²SCAN's K changed by 1 to 11% for the own atoms of Al, Cu and Mo, by 9 µΩ·cm (over half of a value near zero) for Rh's, and by 40% for Ni in NiAl. From about 100 sites to twice as many, it changed by 7% for that jump and by 4% for one of Al in CuAl2. Twice as many images changed it by 2% or less for Mn in Cu and Nb in Al3Nb, by 3 and 12 µΩ·cm (17% and nearly all, of values near zero) for Ir in IrAl and Rh in RhSi, and by 6 to 48% for Co in Cu, Rh, Ir, W and Co2Si, whose electronic state seems to switch on the way. A band of 11 images changed it by at most 5% in five crooked jumps, and twice the broadening raised Mo's by 11%. On unrelaxed jumps in PBEsol, a rough second route through the program's own linear response gave the force at the top within about 15% in Cu and Al and 35% in Mo. The single relaxation time is untested, and matters most where electrons and holes nearly cancel.", "lab check": "This method missed its lab check. Against 14 firmly measured effective charges times resistivities, nearly all in noble or simple metals, the main method had the wrong sign in 1 (sodium, whose cold cell distorted), and erred by a factor of 1.7 on average, with a wrong sign counted as tenfold. Against 14 less certain ones it had the wrong sign in 4, and the factor was 3.3. In transition metals its sign was wrong in 3 of 4. Most measurements include the direct force, and laboratories differ severalfold. We found none for Ru, Mo, Rh, Ir, W or a compound.", "host": {"formula": "ZrAl", "structure": "CrB type", "space group": "Cmcm (63)", "a, b and c in r²SCAN, Å": [3.37, 10.904, 4.275]}, "jump": {"sites": "from the Zr site to another", "length, Å": 3.37, "in units of a, b and c": [1.0, 0.0, 0.0], "its path, in r²SCAN": "With its copies this jump leads only along chains."}, "result": {"about": "K is the current's work over the whole jump, divided by the jump's length, the charge e and the current density. It's negative where the atom is pushed along the electrons' flow, towards the anode, and K over the metal's resistivity is the wind's part of this jump's effective charge Z*. The field's direct force isn't in it. An element's measured Z* combines all the jumps that carry it through the crystal, and a solute's also has the flow of vacancies around it.", "the wind's coefficient K, in µΩ·cm, for a current along the jump": {"r²SCAN": 2, "PBEsol": 2, "RPBE": -2, "LAK": -7}, "K with the Fermi level 0.05 eV lower and higher, in r²SCAN": [-15, 0], "direction": "The direction is uncertain, as a value lies within 20 µΩ·cm of zero or changes sign with the Fermi level. K's real sign may be the opposite, since this method often had the wrong sign against the few, uncertain measurements in transition metals.", "the size of its mean force at 10 MA/cm², in r²SCAN, eV/µm": 0.002, "the highest energy over the start, with no current, eV": {"r²SCAN": 2.55, "PBEsol": 2.36, "RPBE": 2.29}, "rates": {"about": "The common logarithm of (kT/h) exp(−E/kT), per second, for this jump once the vacancy is there, with the highest energy as E. The prefactor is assumed, so it may be a power of ten or two off. In our tests, larger cells changed such barriers by up to 7%, or by up to about 2.5 powers of ten at 105 °C.", "105 °C": {"r²SCAN": -21.1, "PBEsol": -18.6, "RPBE": -17.6}, "400 °C": {"r²SCAN": -5.9, "PBEsol": -4.5, "RPBE": -4.0}}}, "along the path, in r²SCAN": {"the atom's progress along the jump at each image, Å": [-0.03, 0.11, 0.31, 0.62, 0.99, 1.34, 1.68, 2.03, 2.38, 2.75, 3.06, 3.26, 3.4], "energy at each image, eV": [0.0, 0.12, 0.46, 1.2, 2.04, 2.45, 2.55, 2.45, 2.04, 1.2, 0.46, 0.12, 0.0], "K in each stretch between images, µΩ·cm": [-820, -461, -9, 159, 89, 359, 358, 89, 159, -9, -463, -820], "its nearest atoms in r²SCAN, Å": {"at the start": ["2 Al at 2.90", "3 Al at 2.96", "1 Al at 3.00", "1 Al at 3.07", "2 Zr at 3.35", "1 Zr at 3.36", "2 Zr at 3.41"], "at the top": ["2 Al at 2.71", "2 Al at 2.90", "2 Zr at 2.90", "1 Al at 3.01"]}, "the whole defect's resistivity, µΩ·cm per at.%": {"by our script, with Ziman's formula, along the jump": {"at the start": 19.6, "at the middle image": 23.1}, "at the start, as a mean over directions": {"by that formula": 46.7, "by the program's own solver, in r²SCAN": 43.5}}}, "series": ["The electrons' wind on the host atoms in conductors for wiring"], "structures, in r²SCAN": {"crystal": {"primitive vectors, Å": [[3.3703, 0.0, 0.0], [0.0, 0.0, 4.2747], [1.6852, -5.4522, 0.0]], "atoms, Å": ["Zr 3.3703 -1.7376 3.206", "Zr 1.6852 -3.7146 1.0687", "Al 3.3703 -4.6778 3.206", "Al 1.6852 -0.7744 1.0687"], "supercell, in primitive vectors": [[3, -2, 0], [3, 2, 0], [-1, -2, 2]]}, "the jump's two sites, Å": [[3.3703, -1.7376, 3.206], [6.7407, -1.7376, 3.206]], "the atom and its nearest at the start, from its first site": ["Zr -0.03 0.028 0", "Al -1.752 0.955 -2.146", "Al -1.753 0.955 2.146", "Al 0.036 -2.929 0", "Al 1.888 0.932 -2.066", "Al 1.889 0.932 2.066", "Al -1.725 2.506 0", "Al 1.773 2.516 0", "Zr -1.674 -1.977 -2.116", "Zr -1.673 -1.977 2.117", "Zr -3.384 -0.028 0", "Zr 1.673 -1.987 -2.163", "Zr 1.673 -1.987 2.164", "Zr 0.021 3.418 -2.111", "Zr 0.022 3.418 2.111", "Zr 0.04 0.008 4.203", "Zr 0.039 0.008 -4.205", "Al -3.384 -2.962 0", "Al 3.369 -2.94 0", "Al 0.001 -4.48 2.14", "Al 0.001 -4.48 -2.14"], "the atom and its nearest at the top, from its first site": ["Zr 1.682 -0.445 0", "Al 1.686 1.045 -2.266", "Al 1.685 1.045 2.266", "Al 0.148 -2.909 0", "Zr 1.685 -2.069 -2.406", "Zr 1.685 -2.069 2.406", "Al 3.221 -2.908 0", "Al 1.685 2.565 0", "Al -1.523 0.92 -2.1", "Al -1.523 0.921 2.1", "Al 4.893 0.921 2.1", "Al 4.893 0.921 -2.1", "Zr -1.633 -1.987 -2.131", "Zr -1.633 -1.987 2.132", "Zr 5.003 -1.987 -2.131", "Zr 5.005 -1.987 2.131", "Al -1.598 2.502 0", "Al 4.969 2.502 0"]}, "run_times": ["r²SCAN relaxation of the perfect crystal (4 atoms): 30 s on 8 vCPUs (AMD EPYC).", "r²SCAN relaxations and nudged elastic band in the DFT code (95 atoms): 5,409 s on 16 vCPUs (Intel Xeon).", "r²SCAN single points along a jump, with their models in local orbitals, in the DFT code (95 atoms): 1,892 s on 32 vCPUs (Intel Xeon).", "PBEsol stresses of the perfect crystal, for its volume, in the DFT code (4 atoms): 72 s on 8 vCPUs (AMD EPYC).", "PBEsol single points along a jump, with their models in local orbitals, in the DFT code (95 atoms): 3,767 s on 32 vCPUs (Intel Xeon).", "RPBE stresses of the perfect crystal, for its volume, in the DFT code (4 atoms): 73 s on 8 vCPUs (AMD EPYC).", "RPBE single points along a jump, with their models in local orbitals, in the DFT code (95 atoms): 1,234 s on 32 vCPUs (Intel Xeon).", "LAK stresses of the perfect crystal, for its volume, in the DFT code (4 atoms): 68 s on 8 vCPUs (AMD EPYC).", "LAK single points along a jump, with their models in local orbitals, in the DFT code (95 atoms): 2,890 s on 32 vCPUs (AMD EPYC 9755).", "r²SCAN residual resistivity in the DFT code (95 atoms): 453 s on 16 vCPUs (Intel Xeon)."]}